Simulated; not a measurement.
{"formula": "Ag2IrO4", "space_group": "C2/m", "property": "magnetic ground state among collinear orders", "method": {"name": "r²SCAN", "program": "The DFT code, and the DFT code for spin–orbit coupling, in r²SCAN's locally collinear form", "known_error": "On oxides and halides that come out as metals without a U in our tests, it told rightly whether a magnet has a net moment or is an antiferromagnet in 25 of 44, and gave moments to 32 of 38 that have no magnetic order. Its competing phases and elements may have used one too. Put on one zero, their energies agreed within 0.13 meV per atom in nine of ten, but about one magnetic run in fifty ended in another state."}, "notes": ["The moments are spins alone, and a site's is that within a sphere whose radius is about 0.4 of its atom's shortest bond. That holds only a third to three quarters of a 4d or 5d ion's spin.", "A label such as O1 counts that element's sites, in the structure's order.", "The values with spin–orbit coupling rest on a further run, with no atom moved and the spins started along c. All the others leave it out.", "The polarisation is averaged over about 0.1 eV.", "Without a U, r²SCAN can turn an insulating oxide or halide with moments into a metal.", "The magnetic orders were compared without spin–orbit coupling, which is strong on Ir, and can change which is lowest.", "r²SCAN can give a metal moments that are too large, or that the real one lacks, and can choose the wrong order."], "caution": "Some of these results are doubtful; see the notes after them.", "structure": {"cell": {"a": 12.238, "b": 3.099, "c": 5.064, "beta": 111.99}, "sites": [["Ag", "4i", 0.3052, 0, 0.3399], ["Ir", "2a", 0, 0, 0], ["O", "4i", 0.1463, 0, 0.9676], ["O", "4i", 0.4504, 0, 0.7359]], "relaxed_in": "r²SCAN", "starting_structure": "a calculated one from the Alexandria database"}, "values": {"magnetic_order": "ferromagnetic", "kind_of_order_is_decided_in_this_method": false, "net_moment_μB_per_formula_unit": 0.82, "magnetisation_T": 0.11, "site_moments_μB": {"Ir": 0.32, "O1": 0.11}, "spin_polarisation_at_fermi_level_percent": 57, "with_spin_orbit": {"sizes_of_spin_moments_μB": {"Ir": 0.2}, "net_spin_moment_μB_per_formula_unit": 0.52}, "without_it_on_the_same_k_points": {"sizes_of_spin_moments_μB": {"Ir": 0.34}, "net_spin_moment_μB_per_formula_unit": 0.88}, "list_of_orders": [{"order": "parallel spins", "energy_meV_per_magnetic_atom": 0}, {"order": "spins opposed in none of the Ir–Ir pairs at 3.10 Å, all at 5.06 Å and none at 6.31 Å", "energy_meV_per_magnetic_atom": 1.5}, {"order": "spins opposed in none of the Ir–Ir pairs at 3.10 Å, none at 5.06 Å and all at 6.31 Å", "energy_meV_per_magnetic_atom": 2.5}, {"order": "spins opposed in all of the Ir–Ir pairs at 3.10 Å, all at 5.06 Å and half at 6.31 Å", "energy_meV_per_magnetic_atom": 6.8}]}, "ground_state": {"method": "r²SCAN", "program": "The DFT code, and the DFT code for spin–orbit coupling, in r²SCAN's locally collinear form", "energy_above_hull_meV_per_atom": 2}, "notes_on_the_results": {"notes": ["By their coarse meshes of k-points, the list's energies can be several meV off.", "The magnetic order is undecided, since the lowest states are too close to rank with confidence. One of them has opposed spins and no net moment, and the values are for another.", "This is the lowest state found from ten collinear starts. The list's distances and energies, per Ir, are from rougher runs with fewer k-points, on the structure relaxed from parallel spins. With the two compared states relaxed and with the full k-points, the best other state lies 2.1 meV per Ir higher. The list leaves out further states, from +8.6 up.", "The run with the coupling was started afresh, and also from larger moments. The starts ended within 0.1 meV per atom of each other, and the first is given.", "With spin–orbit coupling, Ir's spin density can point many ways within each atom, and r²SCAN has no unique form for that. The run with it takes the locally collinear form, which follows the spin's direction at each point. The gap and Ir's spin can depend strongly on that choice, and on the code. The projected form, which is the DFT code's default and takes only the spin along one axis, tends to give narrower gaps, and the multicollinear form wider ones. None is known to be the most accurate.", "The integral of the spin density's size, whatever its direction, is 0.60 μB per formula unit with the coupling and 0.94 without it."]}}